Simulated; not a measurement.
{"subject": "Diffusion of one Zn adatom at a close-packed step of fcc Co(100)", "series": ["Adatoms at a close-packed step of fcc Co(100), in which the adatom changes", "Zn adatoms at a close-packed step of metals' fcc (100) faces, in which the substrate's metal changes"], "substrate": "The cell has Co₈₀ and one adatom, in 10.06 × 11.52 Å at 84°, and is 23.1 Å high. It was cut from the fcc crystal (a = 3.557 Å in RPBE), with close-packed rows along x, and its lowest 40 atoms are held. The slab is the vicinal (9 1 1) face, whose straight steps have no kinks and lie only four or five rows apart. In RPBE the slab's moments of over 0.3 μB are all parallel. The clean slab was relaxed in each semilocal method, also from one random shake, which found nothing lower by over 0.02 eV. No other reconstruction was tried, whatever the real face does.", "method": {"RPBE": "Plane-wave PAW in the DFT code, with a cutoff of 420 eV (the middle of a smooth one), 3 × 3 k-points centred on Γ, Gaussian smearing of 0.15 eV extrapolated to zero, and a dipole correction. Spin is collinear, with a free moment. Each site and saddle is converged to 0.03 eV/Å on DFT's own forces, and each saddle's DFT curvature along its path is negative or nearly zero, unless a doubt says otherwise. Forces had an SCF tolerance of 1e-6 eV an atom, which is looser than the default. Each energy had the default, and the program's search for lower electronic states. In a magnetic slab that search keeps the order of the slab's moments.", "r²SCAN+rVV10": "Converged in the same way at its own lattice constant (-1.5%), with a cutoff of 510 eV. Its points began at RPBE's, and it had no search of its own for other sites or paths.", "search": "The learned potential PET-OMat-S v1.0.0, corrected to this case's 42 RPBE points, proposed the structures. From 19 unlike places it found 5 sites and traced 6 paths between sites, and 1 exchange with one surface atom, of which DFT followed the lowest if it came within about 0.6 eV of the hops. Every energy here is DFT's, but which sites a saddle joins, and the stability of each point in other directions, rest on that corrected potential.", "left_out": "The energies have no zero-point or thermal part, and no spin–orbit coupling. The cell is neutral, and the surface has no defects but those named."}, "known_errors": ["Against 5 measured barriers along steps, r²SCAN+rVV10's median error is 35% (0.27 eV), and against 10 measured Ehrlich–Schwoebel barriers it is 0.15 eV (120% of their mean size), with 0.68 eV the worst. PBEsol's are 39% and 136%, and RPBE's 30% and 98%. Always guessing the median measured value would err by 18% and 0.05 eV (44%), so both miss our marks. It was noticed afterwards that one measured descent probably counts from a trap at the step's brink. Counted so, r²SCAN+rVV10's median error falls to 0.10 eV (85%), which still misses. Real steps have kinks, at which descent can be easier. On flat faces, mostly of metals, r²SCAN+rVV10's barriers have a median error of 26% against 87 measurements, which misses our mark of 20%.", "Against 26 measured adsorption energies of metal atoms, nearly all on metals, r²SCAN+rVV10's median error is 26% (0.53 eV; always guessing the measured median gives 15%), and it binds too strongly in 21. That misses our mark of 10%.", "A harder search from other starts, begun on another potential, was made for 7 random cases of this sort (1 slower one had not ended, and may do worse). It changed none of 27 barriers by over 0.03 eV, and 1 more had a value in only one of the searches. Rearranged structures are only met by chance, and it met one over 0.1 eV below the usual search's lowest in none of those cases.", "In 4 random cases at steps, one more layer with a finer k-mesh and more vacuum changed barriers by a mean of 0.02 eV (4% of their mean size) and at most 0.05 eV, and adsorption energies by a mean of 0.01 eV (1% or less of their mean size) and at most 0.01 eV. It changed one case's Ehrlich–Schwoebel barriers by more, from +0.09 to -0.06 eV by a hop, and from -0.07 to -0.16 by exchange. Wider terraces weren't tried. "], "meanings": "An adsorption energy is from the clean slab and the free atom, and is negative where the atom binds. The terrace's hop runs along the step, between the first and second rows behind the edge's own. A barrier for descending counts from the lowest site at the brink, or from the terrace's if the brink has none. An Ehrlich–Schwoebel barrier is the descent's saddle less that of the terrace's hop. In an exchange the adatom takes the place of an atom of the edge, and pushes it out to the step's foot. Exchange on the terrace and along the foot isn't covered, though on some (100) faces it is the terrace's easier move.", "energies_eV": {"barrier for hopping on the terrace": {"RPBE": 0.271, "r²SCAN+rVV10": 0.387}, "barrier for hopping along the step's foot": {"RPBE": 0.231, "r²SCAN+rVV10": 0.346}, "barrier for descending by a hop": {"RPBE": 0.338, "r²SCAN+rVV10": 0.388}, "Ehrlich–Schwoebel barrier, by a hop": {"RPBE": 0.115, "r²SCAN+rVV10": 0.09}, "barrier for descending by exchange": {"RPBE": 0.886, "r²SCAN+rVV10": 0.766}, "Ehrlich–Schwoebel barrier, by exchange": {"RPBE": 0.663, "r²SCAN+rVV10": 0.468}, "energy at the step's foot, from the terrace": {"RPBE": -0.333, "r²SCAN+rVV10": -0.611}, "adsorption energy at the step's foot": {"RPBE": -1.397, "r²SCAN+rVV10": -2.308}}, "rates_per_second": {"about": "At 25, 100, 250 and 400 °C, for crossing one copy of that saddle from the site that its barrier counts from, by transition-state theory with no tunnelling or recrossing. Every method takes RPBE's prefactors, which treat the adatom alone, on a held slab, as a quantum harmonic oscillator. The prefactors haven't been checked against measurements, and an error of 0.1 eV in a barrier changes a rate 49-fold at 25 °C and 5.6-fold at 400 °C.", "hopping on the terrace": {"prefactor": "3.3e12, 3.3e12, 3.3e12, 3.3e12 (from vibrations of 2.6, 2.6 and 4.1 THz at the site, and 2.1 and 4.1 THz across the saddle)", "RPBE": "8.8e7, 7.3e8, 8.1e9, 3.1e10", "r²SCAN+rVV10": "9.6e5, 2.0e7, 6.2e8, 4.2e9"}, "hopping along the step's foot": {"prefactor": "3.0e12, 3.0e12, 3.0e12, 3.0e12 (from vibrations of 2.5, 3.7 and 4.4 THz at the site, and 2.9 and 4.5 THz across the saddle)", "RPBE": "3.8e8, 2.3e9, 1.8e10, 5.6e10", "r²SCAN+rVV10": "4.3e6, 6.4e7, 1.4e9, 7.7e9"}, "descending by a hop": {"prefactor": "4.6e12, 4.6e12, 4.6e12, 4.6e12 (from vibrations of 2.5, 2.6 and 4.0 THz at the site, and 1.6 and 3.6 THz across the saddle)", "RPBE": "8.9e6, 1.2e8, 2.5e9, 1.3e10", "r²SCAN+rVV10": "1.3e6, 2.6e7, 8.3e8, 5.7e9"}, "descending by exchange": {"prefactor": "3.3e12, 3.3e12, 3.3e12, 3.3e12 (assumed to be that for hopping on the terrace, so these rates may be tenfold off or more)", "RPBE": "3.5e-3, 3.6e0, 9.7e3, 7.7e5", "r²SCAN+rVV10": "3.8e-1, 1.5e2, 1.4e5, 6.1e6"}}, "sites_and_saddles_in_RPBE": {"terrace site": {"nearest_neighbours_A": "1 Co at 2.53, 1 Co at 2.54, 1 Co at 2.55, 1 Co at 2.56", "distance_beyond_the_edge's_row_A": -3.7, "height_over_the_edge's_row_A": 1.87, "most_displaced_atom_of_the_slab": "Co, by 0.03 Å", "adatom's_Bader_charge_e": 0.07, "adatom's_Hirshfeld_moment_muB_along_the_top_layer's": -0.06, "change_in_the_work_function_eV": -0.11, "atoms_around_the_adatom_A": "Zn 0.00 0.00 0.00; Co -1.27 1.50 -1.60; Co 1.29 1.50 -1.60; Co -1.26 -1.01 -1.98; Co 1.28 -1.01 -1.97; Co 0.01 0.51 -3.51"}, "saddle on the terrace": {"energy_over_the_terrace_site_eV": 0.271, "nearest_neighbours_A": "1 Co at 2.46, 1 Co at 2.47", "distance_beyond_the_edge's_row_A": -3.72, "height_over_the_edge's_row_A": 2.14, "most_displaced_atom_of_the_slab": "Co, by 0.03 Å", "adatom's_Bader_charge_e": 0.1, "adatom's_Hirshfeld_moment_muB_along_the_top_layer's": 0.03, "change_in_the_work_function_eV": -0.19, "adatom's_rough_share_of_the_motion_along_the_path": 0.98, "atoms_around_the_adatom_A": "Zn 0.00 0.00 0.00; Co 0.00 -0.94 -2.27; Co 0.00 1.58 -1.89; Co 2.49 -0.93 -2.24; Co 2.50 1.55 -1.87; Co -2.50 -0.92 -2.24; Co -2.50 1.56 -1.87; Co 1.26 0.58 -3.79; Co -1.26 0.58 -3.79"}, "site at the brink": {"energy_over_the_terrace_site_eV": 0.048, "nearest_neighbours_A": "1 Co at 2.53, 1 Co at 2.54, 1 Co at 2.56, 1 Co at 2.57", "distance_beyond_the_edge's_row_A": -1.24, "height_over_the_edge's_row_A": 1.86, "most_displaced_atom_of_the_slab": "Co, by 0.03 Å", "adatom's_Bader_charge_e": 0.07, "adatom's_Hirshfeld_moment_muB_along_the_top_layer's": -0.05, "change_in_the_work_function_eV": -0.1, "atoms_around_the_adatom_A": "Zn 0.00 0.00 0.00; Co -1.27 -0.94 -1.98; Co 1.29 -0.95 -1.98; Co -1.25 1.52 -1.64; Co 1.27 1.51 -1.63; Co 0.01 0.57 -3.49"}, "saddle of the descent by a hop": {"energy_over_the_terrace_site_eV": 0.386, "nearest_neighbours_A": "2 Co at 2.52", "distance_beyond_the_edge's_row_A": 0.64, "height_over_the_edge's_row_A": 2.1, "most_displaced_atom_of_the_slab": "Co, by 0.03 Å", "adatom's_Bader_charge_e": 0.09, "adatom's_Hirshfeld_moment_muB_along_the_top_layer's": 0.07, "change_in_the_work_function_eV": -0.21, "adatom's_rough_share_of_the_motion_along_the_path": 1.0, "atoms_around_the_adatom_A": "Zn 0.00 0.00 0.00; Co 1.25 -0.30 -2.17; Co -1.25 -0.30 -2.17; Co 0.00 1.27 -3.59; Co 1.26 -2.75 -2.51; Co -1.26 -2.74 -2.51"}, "saddle of the descent by exchange": {"energy_over_the_terrace_site_eV": 0.934, "nearest_neighbours_A": "1 Co at 2.40, 1 Co at 2.45, 1 Co at 2.52, 1 Co at 2.72", "distance_beyond_the_edge's_row_A": -0.84, "height_over_the_edge's_row_A": 1.35, "most_displaced_atom_of_the_slab": "Co, by 1.19 Å, with its neighbours 2 Co at 2.28, 1 Zn at 2.45, 1 Co at 2.66, 1 Co at 2.71 Å", "adatom's_Bader_charge_e": 0.06, "adatom's_Hirshfeld_moment_muB_along_the_top_layer's": -0.09, "change_in_the_work_function_eV": -0.06, "adatom's_rough_share_of_the_motion_along_the_path": 0.41, "atoms_around_the_adatom_A": "Zn 0.00 0.00 0.00; Co -0.71 -1.69 -1.55; Co -0.59 2.20 -0.90; Co 1.90 1.15 -1.19; Co 1.82 -1.36 -1.49; Co 0.59 0.10 -2.96; Co -2.98 1.08 -1.18; Co -1.85 0.08 -3.00; Co -3.16 -1.39 -1.53; Co 0.71 2.60 -2.74"}, "site at the step's foot": {"energy_over_the_terrace_site_eV": -0.333, "nearest_neighbours_A": "2 Co at 2.54, 1 Co at 2.55, 1 Co at 2.58, 1 Co at 2.59", "distance_beyond_the_edge's_row_A": 2.54, "height_over_the_edge's_row_A": 0.14, "most_displaced_atom_of_the_slab": "Co, by 0.04 Å", "adatom's_Bader_charge_e": 0.11, "adatom's_Hirshfeld_moment_muB_along_the_top_layer's": -0.08, "change_in_the_work_function_eV": -0.06, "atoms_around_the_adatom_A": "Zn 0.00 0.00 0.00; Co 1.29 -0.95 -1.97; Co -1.29 -0.94 -1.97; Co 0.00 -2.49 -0.52; Co 1.25 1.56 -1.63; Co -1.26 1.57 -1.63; Co 2.50 -2.49 -0.52; Co -2.51 -2.48 -0.52; Co 0.00 0.58 -3.54"}, "saddle along the step's foot": {"energy_over_the_terrace_site_eV": -0.102, "nearest_neighbours_A": "1 Co at 2.42, 1 Co at 2.53, 1 Co at 2.69, 1 Co at 2.70", "distance_beyond_the_edge's_row_A": 2.4, "height_over_the_edge's_row_A": 0.38, "most_displaced_atom_of_the_slab": "Co, by 0.12 Å", "adatom's_Bader_charge_e": 0.12, "adatom's_Hirshfeld_moment_muB_along_the_top_layer's": -0.07, "change_in_the_work_function_eV": -0.07, "adatom's_rough_share_of_the_motion_along_the_path": 0.97, "atoms_around_the_adatom_A": "Zn 0.00 0.00 0.00; Co 0.00 -0.80 -2.29; Co 0.00 1.72 -1.86; Co 1.23 -2.28 -0.73; Co -1.24 -2.29 -0.73; Co 2.51 -0.75 -2.16; Co -2.52 -0.75 -2.16; Co 2.50 1.72 -1.85; Co -2.50 1.72 -1.85; Co 1.26 0.75 -3.76; Co -1.27 0.75 -3.77; Co 0.00 -3.27 -2.58"}}, "clean_surface": {"work_function_eV": {"RPBE": 4.29, "r²SCAN+rVV10": 4.43}, "largest_Hirshfeld_moment_of_an_atom_muB": {"RPBE": 1.94, "r²SCAN+rVV10": 1.98}}, "free_atom": {"moment_muB": {"RPBE": 0.0, "r²SCAN+rVV10": 0.0}}, "run_times": ["r²SCAN+rVV10 relaxation of a bulk metal in the DFT code (1 atoms): 13 s on 8 vCPUs (AMD EPYC).", "r²SCAN+rVV10 relaxation of a clean slab (80 atoms): 1,008 s on 16 vCPUs (AMD EPYC).", "RPBE relaxation of a bulk metal in the DFT code (1 atoms): 6 s on 8 vCPUs (AMD EPYC).", "RPBE relaxation of a clean slab, 2 runs (80 atoms): 89 to 420 s each on 16 vCPUs (AMD EPYC, Intel Xeon).", "search for sites and paths on the learned potential PET-OMat-S v1.0.0 (81 atoms): 130 s on 8 vCPUs (AMD EPYC).", "RPBE single points that steer the search in the DFT code, 6 runs (81 atoms): 14 to 24 s each on one H100.", "search for sites and paths on the learned potential PET-OMat-S v1.0.0, corrected to the DFT points so far, 5 runs (81 atoms): 144 to 343 s each on 8 vCPUs (AMD EPYC, Intel Xeon).", "RPBE points that settle a minimum, and its search for lower states, in the DFT code, 4 runs (81 atoms): 32 to 39 s each on one H100.", "RPBE points that settle a saddle, and its search for lower states, in the DFT code, 6 runs (81 atoms): 34 to 47 s each on one H100.", "RPBE single point of a clean slab, with the search for lower states, in the DFT code (80 atoms): 527 s on 16 vCPUs (Intel Xeon).", "RPBE states of a free atom in the DFT code (1 atoms): 7 s on 8 vCPUs (AMD EPYC).", "RPBE single points for the adatom's vibrations in the DFT code, 6 runs (81 atoms): 27 to 31 s each on one H100.", "r²SCAN+rVV10 single point of a clean slab, with the search for lower states, in the DFT code (80 atoms): 1,203 s on 16 vCPUs (AMD EPYC 9755).", "r²SCAN+rVV10 states of a free atom in the DFT code (1 atoms): 29 s on 8 vCPUs (AMD EPYC).", "r²SCAN+rVV10 points that settle a minimum, and its search for lower states, in the DFT code, 3 runs (81 atoms): 54 to 82 s each on one H100.", "r²SCAN+rVV10 points that settle a saddle, and its search for lower states, in the DFT code, 4 runs (81 atoms): 52 to 91 s each on one H100."]}